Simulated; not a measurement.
{"formula": "Ba8FeNb6O24", "space_group": "C2/m", "property": "infrared spectrum", "method": {"name": "r²SCAN+U (U = 2.5 eV on Fe), from the harmonic vibrations at Γ and the Born charges, with those charges from Berry phases, and with the electronic permittivity in HSE06", "program": "dft", "known_error": "In our tests of r²SCAN on 200 measured infrared and Raman lines of 41 crystals, half of the frequencies were within 1.6% and nine in ten within 7%, soft ones worst, but no intensity was compared with a measurement; none of those tests was on a magnet."}, "notes": ["By symmetry, the optical modes are 34Ag + 23Bg, seen in Raman spectra alone; and 23Au + 34Bu, seen in infrared spectra alone.", "Only a few kinds of bond are examined in naming a mode's motion, so it may also stretch others.", "The magnetic order has less symmetry than the atoms, and the modes are averaged over its domains, so any splitting that it causes is left out.", "The lines are at their harmonic, transverse frequencies, and a negative one is imaginary. Stability away from Γ wasn't calculated. Intensities are areas, averaged over directions and for a mole of the formula as it's written. A relative one has the largest as 100, and is null where symmetry forbids the line. Brackets give the direction of the field that is absorbed. Only the main shares of the kinetic energy are given.", "The remaining notes are on the crystal's structure and ground state.", "In our tests on oxides, the gap in r²SCAN with a U missed measured ones by 0.5 eV on average, and was about as often too wide as too narrow.", "r²SCAN+U can choose the wrong magnetic order, or give one to a crystal that really has none.", "With a U, an order of the d orbitals can distort a crystal far more than it really does."], "caution": "Some of these results are doubtful; see the notes after them.", "values": {"infrared_active_lines": 57, "strongest_line_cm-1": null, "as_calculated_for_the_unstable_structure": {"strongest_line_cm-1": 126, "its_intensity_km_per_mol": 5895, "total_intensity_km_per_mol": 50760, "highest_polar_longitudinal_frequency_cm-1": 855, "lines": [{"frequency_cm-1": -223, "symmetry": "Bg", "relative_intensity": null, "raman_active": true, "kinetic_energy": "O 98%", "motion": "stretches Nb–O"}, {"frequency_cm-1": 48, "symmetry": "Ag", "relative_intensity": null, "raman_active": true, "kinetic_energy": "Ba 53%, Nb 29%, O 18%"}, {"frequency_cm-1": 53, "symmetry": "Au (∥ b)", "relative_intensity": 4, "raman_active": false, "kinetic_energy": "Ba 76%"}, {"frequency_cm-1": 53, "symmetry": "Bu (⊥ b)", "relative_intensity": 4, "raman_active": false, "kinetic_energy": "Ba 76%"}, {"frequency_cm-1": 61, "symmetry": "Bg", "relative_intensity": null, "raman_active": true, "kinetic_energy": "Ba 60%, Nb 32%"}, {"frequency_cm-1": 82, "symmetry": "Ag", "relative_intensity": null, "raman_active": true, "kinetic_energy": "Ba 78%"}, {"frequency_cm-1": 85, "symmetry": "Bg", "relative_intensity": null, "raman_active": true, "kinetic_energy": "O 100%"}, {"frequency_cm-1": 88, "symmetry": "Ag", "relative_intensity": null, "raman_active": true, "kinetic_energy": "Ba 80%"}, {"frequency_cm-1": 89, "symmetry": "Bu (⊥ b)", "relative_intensity": 3, "raman_active": false, "kinetic_energy": "Ba 85%"}, {"frequency_cm-1": 89, "symmetry": "Au (∥ b)", "relative_intensity": 2, "raman_active": false, "kinetic_energy": "Ba 86%"}, {"frequency_cm-1": 91, "symmetry": "Bu (⊥ b)", "relative_intensity": 10, "raman_active": false, "kinetic_energy": "Ba 89%"}, {"frequency_cm-1": 91, "symmetry": "Bg", "relative_intensity": null, "raman_active": true, "kinetic_energy": "Ba 85%"}, {"frequency_cm-1": 98, "symmetry": "Ag", "relative_intensity": null, "raman_active": true, "kinetic_energy": "Ba 98%"}, {"frequency_cm-1": 105, "symmetry": "Ag", "relative_intensity": null, "raman_active": true, "kinetic_energy": "Ba 91%"}, {"frequency_cm-1": 106, "symmetry": "Bu (⊥ b)", "relative_intensity": 1, "raman_active": false, "kinetic_energy": "Ba 89%"}, {"frequency_cm-1": 106, "symmetry": "Bg", "relative_intensity": null, "raman_active": true, "kinetic_energy": "Ba 97%"}, {"frequency_cm-1": 106, "symmetry": "Ag", "relative_intensity": null, "raman_active": true, "kinetic_energy": "Ba 95%"}, {"frequency_cm-1": 108, "symmetry": "Au (∥ b)", "relative_intensity": 0, "raman_active": false, "kinetic_energy": "O 96%"}, {"frequency_cm-1": 110, "symmetry": "Au (∥ b)", "relative_intensity": 0, "raman_active": false, "kinetic_energy": "Ba 88%"}, {"frequency_cm-1": 110, "symmetry": "Bu (⊥ b)", "relative_intensity": 0, "raman_active": false, "kinetic_energy": "Ba 92%"}, {"frequency_cm-1": 113, "symmetry": "Ag", "relative_intensity": null, "raman_active": true, "kinetic_energy": "Ba 91%"}, {"frequency_cm-1": 114, "symmetry": "Bg", "relative_intensity": null, "raman_active": true, "kinetic_energy": "Ba 94%"}, {"frequency_cm-1": 115, "symmetry": "Ag", "relative_intensity": null, "raman_active": true, "kinetic_energy": "Ba 96%"}, {"frequency_cm-1": 118, "symmetry": "Bu (⊥ b)", "relative_intensity": 3, "raman_active": false, "kinetic_energy": "Ba 95%"}, {"frequency_cm-1": 125, "symmetry": "Bg", "relative_intensity": null, "raman_active": true, "kinetic_energy": "O 95%"}, {"frequency_cm-1": 126, "symmetry": "Au (∥ b)", "relative_intensity": 100, "raman_active": false, "kinetic_energy": "O 62%, Ba 35%"}, {"frequency_cm-1": 128, "symmetry": "Bu (⊥ b)", "relative_intensity": 97, "raman_active": false, "kinetic_energy": "O 62%, Ba 34%"}, {"frequency_cm-1": 130, "symmetry": "Ag", "relative_intensity": null, "raman_active": true, "kinetic_energy": "O 95%"}, {"frequency_cm-1": 131, "symmetry": "Ag", "relative_intensity": null, "raman_active": true, "kinetic_energy": "O 66%, Ba 31%"}, {"frequency_cm-1": 135, "symmetry": "Bu (⊥ b)", "relative_intensity": 11, "raman_active": false, "kinetic_energy": "Ba 52%, Nb 28%, O 18%"}, {"frequency_cm-1": 138, "symmetry": "Bg", "relative_intensity": null, "raman_active": true, "kinetic_energy": "O 100%"}, {"frequency_cm-1": 138, "symmetry": "Ag", "relative_intensity": null, "raman_active": true, "kinetic_energy": "Nb 60%, Ba 25%, O 15%"}, {"frequency_cm-1": 139, "symmetry": "Au (∥ b)", "relative_intensity": 3, "raman_active": false, "kinetic_energy": "O 94%"}, {"frequency_cm-1": 140, "symmetry": "Bu (⊥ b)", "relative_intensity": 1, "raman_active": false, "kinetic_energy": "O 90%"}, {"frequency_cm-1": 150, "symmetry": "Bg", "relative_intensity": null, "raman_active": true, "kinetic_energy": "Ba 40%, Nb 35%, O 24%"}, {"frequency_cm-1": 150, "symmetry": "Bu (⊥ b)", "relative_intensity": 6, "raman_active": false, "kinetic_energy": "O 35%, Nb 30%, Ba 25%"}, {"frequency_cm-1": 151, "symmetry": "Au (∥ b)", "relative_intensity": 4, "raman_active": false, "kinetic_energy": "O 34%, Nb 33%, Ba 30%"}, {"frequency_cm-1": 152, "symmetry": "Ag", "relative_intensity": null, "raman_active": true, "kinetic_energy": "Nb 40%, Ba 31%, O 29%"}, {"frequency_cm-1": 157, "symmetry": "Bu (⊥ b)", "relative_intensity": 5, "raman_active": false, "kinetic_energy": "O 29%, Nb 28%, Ba 25%"}, {"frequency_cm-1": 159, "symmetry": "Au (∥ b)", "relative_intensity": 12, "raman_active": false, "kinetic_energy": "O 36%, Nb 25%, Fe 21%"}, {"frequency_cm-1": 161, "symmetry": "Bg", "relative_intensity": null, "raman_active": true, "kinetic_energy": "O 73%, Nb 24%"}, {"frequency_cm-1": 166, "symmetry": "Bu (⊥ b)", "relative_intensity": 6, "raman_active": false, "kinetic_energy": "Fe 43%, Nb 35%, O 16%"}, {"frequency_cm-1": 168, "symmetry": "Au (∥ b)", "relative_intensity": 0, "raman_active": false, "kinetic_energy": "O 99%"}, {"frequency_cm-1": 168, "symmetry": "Ag", "relative_intensity": null, "raman_active": true, "kinetic_energy": "O 70%, Nb 25%"}, {"frequency_cm-1": 184, "symmetry": "Bg", "relative_intensity": null, "raman_active": true, "kinetic_energy": "Nb 71%, O 16%"}, {"frequency_cm-1": 191, "symmetry": "Au (∥ b)", "relative_intensity": 67, "raman_active": false, "kinetic_energy": "O 49%, Nb 46%"}, {"frequency_cm-1": 194, "symmetry": "Ag", "relative_intensity": null, "raman_active": true, "kinetic_energy": "Nb 58%, O 33%", "motion": "stretches Nb–O"}, {"frequency_cm-1": 200, "symmetry": "Bu (⊥ b)", "relative_intensity": 78, "raman_active": false, "kinetic_energy": "Nb 48%, O 46%"}, {"frequency_cm-1": 204, "symmetry": "Ag", "relative_intensity": null, "raman_active": true, "kinetic_energy": "Nb 74%, O 23%"}, {"frequency_cm-1": 211, "symmetry": "Bg", "relative_intensity": null, "raman_active": true, "kinetic_energy": "O 100%"}, {"frequency_cm-1": 221, "symmetry": "Au (∥ b)", "relative_intensity": 0, "raman_active": false, "kinetic_energy": "O 97%"}, {"frequency_cm-1": 223, "symmetry": "Bu (⊥ b)", "relative_intensity": 2, "raman_active": false, "kinetic_energy": "Fe 56%, O 30%"}, {"frequency_cm-1": 229, "symmetry": "Bg", "relative_intensity": null, "raman_active": true, "kinetic_energy": "O 97%"}, {"frequency_cm-1": 233, "symmetry": "Bu (⊥ b)", "relative_intensity": 4, "raman_active": false, "kinetic_energy": "Nb 43%, Fe 30%, O 20%"}, {"frequency_cm-1": 235, "symmetry": "Au (∥ b)", "relative_intensity": 7, "raman_active": false, "kinetic_energy": "O 54%, Fe 25%, Nb 20%"}, {"frequency_cm-1": 237, "symmetry": "Au (∥ b)", "relative_intensity": 6, "raman_active": false, "kinetic_energy": "O 49%, Fe 36%"}, {"frequency_cm-1": 237, "symmetry": "Bu (⊥ b)", "relative_intensity": 6, "raman_active": false, "kinetic_energy": "O 68%, Nb 25%"}, {"frequency_cm-1": 239, "symmetry": "Ag", "relative_intensity": null, "raman_active": true, "kinetic_energy": "O 87%"}, {"frequency_cm-1": 242, "symmetry": "Bg", "relative_intensity": null, "raman_active": true, "kinetic_energy": "O 89%"}, {"frequency_cm-1": 261, "symmetry": "Bg", "relative_intensity": null, "raman_active": true, "kinetic_energy": "O 100%"}, {"frequency_cm-1": 262, "symmetry": "Au (∥ b)", "relative_intensity": 2, "raman_active": false, "kinetic_energy": "O 98%"}, {"frequency_cm-1": 263, "symmetry": "Bu (⊥ b)", "relative_intensity": 9, "raman_active": false, "kinetic_energy": "O 81%, Nb 16%"}, {"frequency_cm-1": 266, "symmetry": "Au (∥ b)", "relative_intensity": 5, "raman_active": false, "kinetic_energy": "O 96%"}, {"frequency_cm-1": 272, "symmetry": "Ag", "relative_intensity": null, "raman_active": true, "kinetic_energy": "O 93%"}, {"frequency_cm-1": 274, "symmetry": "Bu (⊥ b)", "relative_intensity": 19, "raman_active": false, "kinetic_energy": "Nb 55%, O 34%"}, {"frequency_cm-1": 275, "symmetry": "Ag", "relative_intensity": null, "raman_active": true, "kinetic_energy": "Nb 81%, O 16%"}, {"frequency_cm-1": 288, "symmetry": "Bg", "relative_intensity": null, "raman_active": true, "kinetic_energy": "O 85%"}, {"frequency_cm-1": 303, "symmetry": "Ag", "relative_intensity": null, "raman_active": true, "kinetic_energy": "Nb 51%, O 49%"}, {"frequency_cm-1": 304, "symmetry": "Bu (⊥ b)", "relative_intensity": 7, "raman_active": false, "kinetic_energy": "O 63%, Nb 36%"}, {"frequency_cm-1": 305, "symmetry": "Au (∥ b)", "relative_intensity": 0, "raman_active": false, "kinetic_energy": "O 59%, Nb 39%"}, {"frequency_cm-1": 313, "symmetry": "Bu (⊥ b)", "relative_intensity": 78, "raman_active": false, "kinetic_energy": "O 51%, Nb 45%"}, {"frequency_cm-1": 315, "symmetry": "Bg", "relative_intensity": null, "raman_active": true, "kinetic_energy": "Nb 56%, O 43%"}, {"frequency_cm-1": 327, "symmetry": "Ag", "relative_intensity": null, "raman_active": true, "kinetic_energy": "O 87%"}, {"frequency_cm-1": 333, "symmetry": "Bu (⊥ b)", "relative_intensity": 0, "raman_active": false, "kinetic_energy": "O 78%, Nb 21%"}, {"frequency_cm-1": 334, "symmetry": "Au (∥ b)", "relative_intensity": 0, "raman_active": false, "kinetic_energy": "O 78%, Nb 21%"}, {"frequency_cm-1": 344, "symmetry": "Bg", "relative_intensity": null, "raman_active": true, "kinetic_energy": "O 92%"}, {"frequency_cm-1": 371, "symmetry": "Bu (⊥ b)", "relative_intensity": 0, "raman_active": false, "kinetic_energy": "O 90%"}, {"frequency_cm-1": 371, "symmetry": "Au (∥ b)", "relative_intensity": 0, "raman_active": false, "kinetic_energy": "O 91%"}, {"frequency_cm-1": 377, "symmetry": "Ag", "relative_intensity": null, "raman_active": true, "kinetic_energy": "O 91%"}, {"frequency_cm-1": 381, "symmetry": "Bg", "relative_intensity": null, "raman_active": true, "kinetic_energy": "O 96%"}, {"frequency_cm-1": 406, "symmetry": "Ag", "relative_intensity": null, "raman_active": true, "kinetic_energy": "O 99%"}, {"frequency_cm-1": 407, "symmetry": "Bu (⊥ b)", "relative_intensity": 0, "raman_active": false, "kinetic_energy": "O 100%"}, {"frequency_cm-1": 408, "symmetry": "Au (∥ b)", "relative_intensity": 0, "raman_active": false, "kinetic_energy": "O 100%"}, {"frequency_cm-1": 409, "symmetry": "Ag", "relative_intensity": null, "raman_active": true, "kinetic_energy": "O 100%"}, {"frequency_cm-1": 410, "symmetry": "Bg", "relative_intensity": null, "raman_active": true, "kinetic_energy": "O 100%"}, {"frequency_cm-1": 413, "symmetry": "Bu (⊥ b)", "relative_intensity": 0, "raman_active": false, "kinetic_energy": "O 96%"}, {"frequency_cm-1": 414, "symmetry": "Ag", "relative_intensity": null, "raman_active": true, "kinetic_energy": "O 89%"}, {"frequency_cm-1": 422, "symmetry": "Ag", "relative_intensity": null, "raman_active": true, "kinetic_energy": "O 88%"}, {"frequency_cm-1": 422, "symmetry": "Bu (⊥ b)", "relative_intensity": 1, "raman_active": false, "kinetic_energy": "O 92%"}, {"frequency_cm-1": 437, "symmetry": "Ag", "relative_intensity": null, "raman_active": true, "kinetic_energy": "O 85%"}, {"frequency_cm-1": 439, "symmetry": "Bu (⊥ b)", "relative_intensity": 0, "raman_active": false, "kinetic_energy": "O 86%"}, {"frequency_cm-1": 478, "symmetry": "Ag", "relative_intensity": null, "raman_active": true, "kinetic_energy": "O 99%", "motion": "stretches Nb–O"}, {"frequency_cm-1": 481, "symmetry": "Bu (⊥ b)", "relative_intensity": 14, "raman_active": false, "kinetic_energy": "O 99%", "motion": "stretches Nb–O"}, {"frequency_cm-1": 482, "symmetry": "Au (∥ b)", "relative_intensity": 15, "raman_active": false, "kinetic_energy": "O 99%", "motion": "stretches Nb–O"}, {"frequency_cm-1": 486, "symmetry": "Bg", "relative_intensity": null, "raman_active": true, "kinetic_energy": "O 98%", "motion": "stretches Nb–O"}, {"frequency_cm-1": 539, "symmetry": "Ag", "relative_intensity": null, "raman_active": true, "kinetic_energy": "O 94%", "motion": "stretches Nb–O"}, {"frequency_cm-1": 540, "symmetry": "Bu (⊥ b)", "relative_intensity": 38, "raman_active": false, "kinetic_energy": "O 94%", "motion": "stretches Nb–O"}, {"frequency_cm-1": 544, "symmetry": "Bg", "relative_intensity": null, "raman_active": true, "kinetic_energy": "O 94%", "motion": "stretches Nb–O"}, {"frequency_cm-1": 545, "symmetry": "Au (∥ b)", "relative_intensity": 39, "raman_active": false, "kinetic_energy": "O 94%", "motion": "stretches Nb–O"}, {"frequency_cm-1": 550, "symmetry": "Bu (⊥ b)", "relative_intensity": 88, "raman_active": false, "kinetic_energy": "O 93%", "motion": "stretches Nb–O"}, {"frequency_cm-1": 561, "symmetry": "Ag", "relative_intensity": null, "raman_active": true, "kinetic_energy": "O 91%", "motion": "stretches Nb–O"}, {"frequency_cm-1": 591, "symmetry": "Au (∥ b)", "relative_intensity": 20, "raman_active": false, "kinetic_energy": "O 93%", "motion": "stretches Nb–O"}, {"frequency_cm-1": 593, "symmetry": "Bu (⊥ b)", "relative_intensity": 22, "raman_active": false, "kinetic_energy": "O 92%", "motion": "stretches Nb–O"}, {"frequency_cm-1": 682, "symmetry": "Ag", "relative_intensity": null, "raman_active": true, "kinetic_energy": "O 83%, Nb 17%", "motion": "stretches Nb–O"}, {"frequency_cm-1": 683, "symmetry": "Bg", "relative_intensity": null, "raman_active": true, "kinetic_energy": "O 83%, Nb 17%", "motion": "stretches Nb–O"}, {"frequency_cm-1": 691, "symmetry": "Bu (⊥ b)", "relative_intensity": 28, "raman_active": false, "kinetic_energy": "O 83%, Nb 17%", "motion": "stretches Nb–O"}, {"frequency_cm-1": 692, "symmetry": "Au (∥ b)", "relative_intensity": 28, "raman_active": false, "kinetic_energy": "O 83%, Nb 17%", "motion": "stretches Nb–O"}, {"frequency_cm-1": 694, "symmetry": "Ag", "relative_intensity": null, "raman_active": true, "kinetic_energy": "O 86%", "motion": "stretches Nb–O"}, {"frequency_cm-1": 756, "symmetry": "Bu (⊥ b)", "relative_intensity": 0, "raman_active": false, "kinetic_energy": "O 93%", "motion": "stretches Nb–O"}, {"frequency_cm-1": 764, "symmetry": "Ag", "relative_intensity": null, "raman_active": true, "kinetic_energy": "O 93%", "motion": "stretches Nb–O"}, {"frequency_cm-1": 781, "symmetry": "Bu (⊥ b)", "relative_intensity": 2, "raman_active": false, "kinetic_energy": "O 99%", "motion": "stretches Nb–O"}, {"frequency_cm-1": 789, "symmetry": "Ag", "relative_intensity": null, "raman_active": true, "kinetic_energy": "O 98%", "motion": "stretches Nb–O"}, {"frequency_cm-1": 848, "symmetry": "Ag", "relative_intensity": null, "raman_active": true, "kinetic_energy": "O 95%", "motion": "stretches Nb–O"}, {"frequency_cm-1": 851, "symmetry": "Bu (⊥ b)", "relative_intensity": 2, "raman_active": false, "kinetic_energy": "O 95%", "motion": "stretches Nb–O"}]}}, "structure": {"cell": {"a": 10.062, "b": 5.812, "c": 18.932, "beta": 90.28}, "sites": [["Ba", "4i", 0.0029, 0, 0.8138], ["Ba", "4i", 0.3301, 0, 0.0619], ["Ba", "4i", 0.3329, 0, 0.456], ["Ba", "4i", 0.3351, 0, 0.6821], ["Fe", "2a", 0, 0, 0], ["Nb", "4i", 0.001, 0, 0.6145], ["Nb", "4i", 0.3311, 0, 0.2539], ["Nb", "4i", 0.3362, 0, 0.878], ["O", "4i", 0.1643, 0, 0.5707], ["O", "4i", 0.1669, 0, 0.3075], ["O", "4i", 0.1771, 0, 0.9333], ["O", "4i", 0.4943, 0, 0.1874], ["O", "8j", 0.0809, 0.2453, 0.4294], ["O", "8j", 0.0828, 0.2601, 0.066], ["O", "8j", 0.0869, 0.2539, 0.6925], ["O", "8j", 0.2467, 0.2482, 0.1875]], "relaxed_in": "r²SCAN+U (U = 2.5 eV on Fe)", "starting_structure": "a calculated one from the Open Quantum Materials Database"}, "ground_state": {"method": "r²SCAN+U", "program": "dft", "energy_above_hull_meV_per_atom": 0, "magnetic_order": "antiferromagnetic"}, "notes_on_the_results": {"notes": ["Those differ slightly, which adds to the error of any difference between the runs, and can by itself fail a check.", "The field's k-mesh was a little too coarse. So HSE06's response is corrected by half of the change that PBEsol+U shows from that mesh to a converged one, since HSE06's electronic permittivity changed by about that share in our tests. Uncorrected, the mean electronic permittivity is 4.49. In our tests HSE06's electronic permittivity was 5% below the measured one in MnO, and 7 to 25% below PBEsol+U's in four oxides.", "The second strongest line, at 128 cm⁻¹, is 97% as strong as the strongest, so a small error could make them change places. No line or strength counts as a value, since the structure is unstable.", "The Born charges, as means over directions and each element's atoms, are 2.84 for Ba, 2.66 for Fe, 6.65 for Nb and −2.72 for O. A line's dipole needn't follow from the mean Born charges, since their principal values run from 2.10 to 3.76 for Ba, from 5.04 to 7.72 for Nb and from −5.40 to −1.67 for O.", "An imaginary frequency means that in r²SCAN+U the crystal would distort along that vibration. Moving the atoms along the vibration at 223i cm⁻¹ would lower the space group to P-1.", "The remaining notes are on the crystal's structure and ground state.", "The crystal's structure is within 0.1 Å of space group P-3m1.", "The crystal's relaxation began in space group P-3m1 with 39 atoms in the primitive cell, and didn't keep that symmetry."]}, "run_times": {"this_property": ["r²SCAN+U finite-difference Γ-point phonons with their ground state (78 atoms, 18 k-points, spin-polarised): 11 h on 16 vCPUs (Intel Xeon).", "r²SCAN+U single point with Berry-phase polarisation, 118 runs (78 atoms, 30 k-points, spin-polarised): 1.9 to 14 min each on 16 vCPUs, summing to 11 h.", "HSE06 single point (78 atoms, 6 k-points, spin-polarised): 2.3 h on 16 vCPUs (AMD EPYC).", "HSE06 DFPT permittivity and Born charges with their ground state (78 atoms, 6 k-points, spin-polarised): 8.9 h on 32 vCPUs (AMD EPYC).", "PBEsol+U single point, 3 runs (78 atoms, spin-polarised): from 24 s (8 k-points) to 57 s (32 k-points) on 16 vCPUs (AMD EPYC), summing to 1.8 min.", "PBEsol+U search for the lowest filling of the orbitals (78 atoms, 4 k-points, spin-polarised, light settings): 2.1 min on 16 vCPUs (AMD EPYC).", "PBEsol+U single point with band energies, 3 runs (78 atoms, 32 k-points, spin-polarised): from 2.2 min (bands at 15 k-points) to 4.5 min (bands at 48 k-points) on 16 vCPUs (Intel Xeon), summing to 10 min.", "PBEsol+U DFPT permittivity and Born charges with their ground state (78 atoms, 6 k-points, spin-polarised): 43 min on 16 vCPUs (Intel Xeon).", "PBEsol+U DFPT permittivity and Born charges with their ground state (78 atoms, 18 k-points, further k-points of its own for the field's response, spin-polarised): 36 min on 16 vCPUs (Intel Xeon).", "Together these used 711 vCPU-hours."]}}